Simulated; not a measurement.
{"formula": "VPd5Zn", "space_group": "P4/mmm", "property": "magnetic ordering temperature, exchange couplings and magnons", "method": {"name": "r²SCAN linear response, with a classical Monte Carlo", "program": "The DFT code and UppASD 6.0.2"}, "notes": ["The spins are turned slightly, with all the electrons free to relax, and the energy is mapped on E = −Σ J e·e over pairs of unit vectors, so a positive J favours parallel spins.", "The Curie–Weiss temperature is much rougher than an ordering temperature, and can have the wrong sign where couplings compete.", "A coupling's neighbours are the number of such pairs that an atom of its first site has, on average.", "The remaining notes are on the crystal's structure and ground state.", "r²SCAN can give a metal moments that are too large, or that the real one lacks, and can choose the wrong order."], "caution": "Some of these results are doubtful; see the notes after them.", "structure": {"cell": {"a": 3.917, "c": 6.969}, "sites": [["V", "1a", 0, 0, 0], ["Pd", "1c", 0.5, 0.5, 0], ["Pd", "4i", 0, 0.5, 0.2693], ["Zn", "1d", 0.5, 0.5, 0.5]], "relaxed_in": "r²SCAN", "starting_structure": "a calculated one from the Alexandria database"}, "values": {"neel_temperature_K": 529, "mean_field_temperature_K": 663, "curie_weiss_temperature_K": -145, "model_keeps_the_order": true, "magnon_bandwidth_meV": 337, "fastest_magnon_speed_km_per_s": 110, "mean_spins_with_what_they_induce_μB": {"V": 1.26}, "chief_couplings": [{"pair": "V–V", "distance_Å": 3.92, "neighbours": 4, "spins": "opposed", "J_meV": -19.4}, {"pair": "V–V", "distance_Å": 5.54, "neighbours": 4, "spins": "parallel", "J_meV": 13.1}, {"pair": "V–V", "distance_Å": 6.97, "neighbours": 2, "spins": "parallel", "J_meV": 2.4}, {"pair": "V–V", "distance_Å": 7.99, "neighbours": 8, "spins": "opposed", "J_meV": -3.6}, {"pair": "V–V", "distance_Å": 11.08, "neighbours": 4, "spins": "parallel", "J_meV": 1.8}]}, "ground_state": {"method": "r²SCAN", "program": "dft", "energy_above_hull_meV_per_atom": 87, "magnetic_order": "antiferromagnetic"}, "notes_on_the_results": {"notes": ["In this calculation it is a metal.", "All of one atom's couplings add up to: V +171 meV. In such a sum each counts as positive where it favours this order. The model fades them out between 12 and 24 Å, and each sum is of the faded ones, though the chief couplings are given whole. In the model, parallel spins lie 104 meV per spin above this order, with the structure held.", "In the model this order is stable against every small turn, so no spiral, canting or other order lies lower.", "The magnons are from linear spin-wave theory without anisotropy. The higher magnons would be broadened by the electrons' spin flips.", "The response is on a k-mesh of 567 points, with a smearing of 0.1 eV.", "A metal's distant couplings converge slowly. In our test on 142 metals of up to 16 atoms, by the force theorem, a k-mesh 1.5 times as fine, with the couplings faded out by 36 Å, changed the mean-field temperature by a median 1%. It changed those stiffnesses and magnon speeds that we would give as values by a median 3%, and one in ten by over 14%, and it reversed the order's stability against small turns in 9 of the metals."]}, "run_times": {"this_property": ["r²SCAN single point (14 atoms, 64 k-points, spin-polarised, light settings): 15 s on 4 vCPUs (AMD EPYC).", "r²SCAN single point with exchange couplings (14 atoms, 567 k-points, spin-polarised): 4.8 min on 8 vCPUs (Intel Xeon).", "UppASD, classical Heisenberg Monte Carlo temperature scan with the model's ground state and spin waves (2 spins and 534 couplings per cell, supercells of some thousands of spins): 4.0 min on 2 vCPUs (AMD EPYC).", "Together these used 48 vCPU-minutes."]}}